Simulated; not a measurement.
{"material": "amorphous Sm₀.₇Nb₀.₃O₁.₈ on 4H-SiC", "family": "amorphous insulators on GaN and silicon carbide", "design": {"channel": "4H-SiC", "host": "Sm", "guest": "Nb", "share": 0.3, "nitrogen": 0}, "what": "one periodic stack of amorphous Sm₀.₇Nb₀.₃O₁.₈ and 4H-SiC(0001), with two interfaces", "formula": "Nb9Sm21C120H24O66Si120", "method": "Quenched from the melt with the learned potential PET-MAD, and partly relaxed in r²SCAN (our DFT code) with the channel's inner planes held. The barriers use this stack's line-up, HSE06 edges for the channel, and dielectric-dependent PBE0 edges for the vibrating glass. The channel is two mirrored halves, whose backs are capped with hydrogen and face each other across a gap.", "check_against_measurements": {"summary": "Barriers for holes were compared with 18 photoemission values from three groups, mostly of simple oxides on GaN. A change of insulator within one group's values was 0.63 eV off, against 1.03 eV for predicting no change, but among the metal oxides alone it was hardly better than predicting no change. Barriers for electrons failed the same check (1.6 eV off, no better than no change), and oxynitrides, the interface's own dipole and the other properties are unchecked.", "properties": {"barrier for holes": {"bar": "missed, with an error in a change of 0.63 eV, where 0.5 was allowed and predicting no change gives 1.03", "least_change_taken_as_resolved": "0.65 eV"}}, "failed": {"barrier for electrons": "an error in a change of 1.63 eV, against a bar of 0.50 and 1.60 for predicting no change"}}, "known_limit": "Against 12 measured cases on GaN and SiC, ten of this method's conduction edges were within about 0.8 eV, as often high as low. MgO's was about 3 eV too low, and that of an oxide of Al and Ti 1.5 eV too high. So a change in the barrier for electrons between insulators was no better than predicting none. Where our DFT code holds a lanthanide's 4f shell in the core, it uses pslibrary's PAW files with an added f projector. That projector was set by agreement with VASP, so a repeat in VASP isn't wholly independent.", "caveats": ["The learned potential treated Sm as Y. DFT has Sm with its 4f shell in the core, so the edges leave out any 4f levels.", "By our own rule, a cell is partly crystallised if its cations' strongest Bragg peak is over half a perfect crystal's. Glassy ones have 0.15 to 0.4 of it, and some lie between.", "The hybrid's gaps of these glasses can miss those of real films by about 2 eV either way. Silica's is 9.9 eV against a measured 8.9 (Afanas'ev and Stesmans, 2000), and MgO's barriers on GaN are 2.3 eV for holes and 0.1 for electrons, against a measured 1.2 and 2.8 (Supardan and colleagues, 2019)."], "quench_ps": 13.8, "partly_crystallised": false, "strongest_bragg_peak_of_the_cations": 0.274, "barriers_ev": {"electrons": 0.074, "holes": 2.167}, "r2scan_gap_at_one_k_point_ev": 1.806, "largest_force_left_ev_angstrom": 0.423, "structure_from_learned_potential": {"lattice_angstrom": [[9.228, 5.328, 0.0], [-9.228, 5.328, 0.0], [0.0, 0.0, 43.657]], "sites_fractional": [["Si", 0.9986, 0.499, 0.6269], ["Si", 0.1655, 0.8375, 0.6265], ["Si", 0.9966, 0.0025, 0.6294], ["Si", 0.1641, 0.3364, 0.6274], ["Si", 0.3345, 0.6709, 0.6282], ["Si", 0.3303, 0.1706, 0.6265], ["Si", 0.4946, 0.5006, 0.6277], ["Si", 0.6663, 0.8354, 0.6276], ["Si", 0.4967, 0.0065, 0.6288], ["Si", 0.6668, 0.3419, 0.6277], ["Si", 0.8342, 0.6685, 0.6255], ["Si", 0.8342, 0.1726, 0.6285], ["C", 0.1667, 0.6694, 0.6142], ["C", 0.3323, 0.0039, 0.6127], ["C", 0.1633, 0.1689, 0.6134], ["C", 0.3308, 0.5034, 0.613], ["C", 0.4998, 0.8392, 0.6142], ["C", 0.4981, 0.3367, 0.6131], ["C", 0.6645, 0.6672, 0.6133], ["C", 0.8312, 0.0033, 0.6141], ["C", 0.6655, 0.171, 0.6146], ["C", 0.8344, 0.5025, 0.6123], ["C", 0.9993, 0.8375, 0.6131], ["C", 0.9988, 0.3341, 0.6123], ["Si", 0.1668, 0.6669, 0.5703], ["Si", 0.3335, 0.0008, 0.5698], ["Si", 0.1657, 0.1668, 0.5702], ["Si", 0.3327, 0.5005, 0.57], ["Si", 0.5, 0.8347, 0.5705], ["Si", 0.4997, 0.334, 0.57], ["Si", 0.666, 0.6665, 0.57], ["Si", 0.8331, 0.0008, 0.5706], ["Si", 0.6664, 0.1671, 0.5707], ["Si", 0.8335, 0.5, 0.5696], ["Si", 0.0001, 0.8345, 0.57], ["Si", 0.9997, 0.333, 0.5698], ["C", 0.1667, 0.5, 0.5557], ["C", 0.3333, 0.8333, 0.5557], ["C", 0.1667, 1.0, 0.5557], ["C", 0.3333, 0.3333, 0.5557], ["C", 0.5, 0.6667, 0.5557], ["C", 0.5, 0.1667, 0.5557], ["C", 0.6667, 0.5, 0.5557], ["C", 0.8333, 0.8333, 0.5557], ["C", 0.6667, 1.0, 0.5557], ["C", 0.8333, 0.3333, 0.5557], ["C", 0.0, 0.6667, 0.5557], ["C", 0.0, 0.1667, 0.5557], ["Si", 0.1667, 0.5, 0.5124], ["Si", 0.3333, 0.8333, 0.5124], ["Si", 0.1667, 1.0, 0.5124], ["Si", 0.3333, 0.3333, 0.5124], ["Si", 0.5, 0.6667, 0.5124], ["Si", 0.5, 0.1667, 0.5124], ["Si", 0.6667, 0.5, 0.5124], ["Si", 0.8333, 0.8333, 0.5124], ["Si", 0.6667, 1.0, 0.5124], ["Si", 0.8333, 0.3333, 0.5124], ["Si", 0.0, 0.6667, 0.5124], ["Si", 0.0, 0.1667, 0.5124], ["C", 0.1667, 0.6667, 0.4979], ["C", 0.3333, 0.0, 0.4979], ["C", 0.1667, 0.1667, 0.4979], ["C", 0.3333, 0.5, 0.4979], ["C", 0.5, 0.8333, 0.4979], ["C", 0.5, 0.3333, 0.4979], ["C", 0.6667, 0.6667, 0.4979], ["C", 0.8333, 0.0, 0.4979], ["C", 0.6667, 0.1667, 0.4979], ["C", 0.8333, 0.5, 0.4979], ["C", 0.0, 0.8333, 0.4979], ["C", 0.0, 0.3333, 0.4979], ["Si", 0.1667, 0.6667, 0.4547], ["Si", 0.3333, 0.0, 0.4547], ["Si", 0.1667, 0.1667, 0.4547], ["Si", 0.3333, 0.5, 0.4547], ["Si", 0.5, 0.8333, 0.4547], ["Si", 0.5, 0.3333, 0.4547], ["Si", 0.6667, 0.6667, 0.4547], ["Si", 0.8333, 0.0, 0.4547], ["Si", 0.6667, 0.1667, 0.4547], ["Si", 0.8333, 0.5, 0.4547], ["Si", 0.0, 0.8333, 0.4547], ["Si", 0.0, 0.3333, 0.4547], ["C", 1.0, 0.5, 0.4404], ["C", 0.1667, 0.8333, 0.4404], ["C", 0.0, 0.0, 0.4404], ["C", 0.1667, 0.3333, 0.4404], ["C", 0.3333, 0.6667, 0.4404], ["C", 0.3333, 0.1667, 0.4404], ["C", 0.5, 0.5, 0.4404], ["C", 0.6667, 0.8333, 0.4404], ["C", 0.5, 1.0, 0.4404], ["C", 0.6667, 0.3333, 0.4404], ["C", 0.8333, 0.6667, 0.4404], ["C", 0.8333, 0.1667, 0.4404], ["Si", 1.0, 0.5, 0.397], ["Si", 0.1667, 0.8333, 0.397], ["Si", 0.0, 0.0, 0.397], ["Si", 0.1667, 0.3333, 0.397], ["Si", 0.3333, 0.6667, 0.397], ["Si", 0.3333, 0.1667, 0.397], ["Si", 0.5, 0.5, 0.397], ["Si", 0.6667, 0.8333, 0.397], ["Si", 0.5, 1.0, 0.397], ["Si", 0.6667, 0.3333, 0.397], ["Si", 0.8333, 0.6667, 0.397], ["Si", 0.8333, 0.1667, 0.397], ["C", 0.1667, 0.6667, 0.3826], ["C", 0.3333, 0.0, 0.3826], ["C", 0.1667, 0.1667, 0.3826], ["C", 0.3333, 0.5, 0.3826], ["C", 0.5, 0.8333, 0.3826], ["C", 0.5, 0.3333, 0.3826], ["C", 0.6667, 0.6667, 0.3826], ["C", 0.8333, 0.0, 0.3826], ["C", 0.6667, 0.1667, 0.3826], ["C", 0.8333, 0.5, 0.3826], ["C", 0.0, 0.8333, 0.3826], ["C", 0.0, 0.3333, 0.3826], ["H", 0.1667, 0.6667, 0.3581], ["H", 0.3333, 0.0, 0.3581], ["H", 0.1667, 0.1667, 0.3581], ["H", 0.3333, 0.5, 0.3581], ["H", 0.5, 0.8333, 0.3581], ["H", 0.5, 0.3333, 0.3581], ["H", 0.6667, 0.6667, 0.3581], ["H", 0.8333, 0.0, 0.3581], ["H", 0.6667, 0.1667, 0.3581], ["H", 0.8333, 0.5, 0.3581], ["H", 0.0, 0.8333, 0.3581], ["H", 0.0, 0.3333, 0.3581], ["Si", 0.0061, 0.4972, 0.9996], ["Si", 0.1582, 0.826, 0.0006], ["Si", 0.9967, 0.9964, 0.9992], ["Si", 0.1676, 0.3317, 0.0005], ["Si", 0.3368, 0.6739, 0.9998], ["Si", 0.3326, 0.1661, 0.9984], ["Si", 0.4986, 0.5005, 0.001], ["Si", 0.6648, 0.8349, 0.9991], ["Si", 0.5079, 0.0054, 0.9992], ["Si", 0.6653, 0.3347, 0.9994], ["Si", 0.8307, 0.6665, 0.9999], ["Si", 0.8376, 0.1675, 0.9989], ["C", 0.1667, 0.6657, 0.0149], ["C", 0.3327, 0.9981, 0.0122], ["C", 0.1663, 0.1635, 0.0136], ["C", 0.3333, 0.5022, 0.0141], ["C", 0.5024, 0.838, 0.0145], ["C", 0.4984, 0.3322, 0.014], ["C", 0.6652, 0.6669, 0.0142], ["C", 0.8331, 0.9998, 0.014], ["C", 0.6708, 0.1712, 0.0138], ["C", 0.8354, 0.4999, 0.0127], ["C", 0.9962, 0.8316, 0.0148], ["C", 0.0019, 0.3317, 0.0147], ["Si", 0.1666, 0.6664, 0.0578], ["Si", 0.3333, 0.9996, 0.0568], ["Si", 0.1665, 0.1658, 0.0573], ["Si", 0.3333, 0.5006, 0.0576], ["Si", 0.5005, 0.8345, 0.0575], ["Si", 0.4995, 0.3327, 0.0576], ["Si", 0.6665, 0.667, 0.0576], ["Si", 0.8333, 0.0001, 0.0573], ["Si", 0.6676, 0.1675, 0.0573], ["Si", 0.8338, 0.4998, 0.0571], ["Si", 0.999, 0.8331, 0.0578], ["Si", 0.0002, 0.333, 0.0577], ["C", 0.1667, 0.5, 0.072], ["C", 0.3333, 0.8333, 0.072], ["C", 0.1667, 1.0, 0.072], ["C", 0.3333, 0.3333, 0.072], ["C", 0.5, 0.6667, 0.072], ["C", 0.5, 0.1667, 0.072], ["C", 0.6667, 0.5, 0.072], ["C", 0.8333, 0.8333, 0.072], ["C", 0.6667, 1.0, 0.072], ["C", 0.8333, 0.3333, 0.072], ["C", 0.0, 0.6667, 0.072], ["C", 0.0, 0.1667, 0.072], ["Si", 0.1667, 0.5, 0.1153], ["Si", 0.3333, 0.8333, 0.1153], ["Si", 0.1667, 1.0, 0.1153], ["Si", 0.3333, 0.3333, 0.1153], ["Si", 0.5, 0.6667, 0.1153], ["Si", 0.5, 0.1667, 0.1153], ["Si", 0.6667, 0.5, 0.1153], ["Si", 0.8333, 0.8333, 0.1153], ["Si", 0.6667, 1.0, 0.1153], ["Si", 0.8333, 0.3333, 0.1153], ["Si", 0.0, 0.6667, 0.1153], ["Si", 0.0, 0.1667, 0.1153], ["C", 0.1667, 0.6667, 0.1298], ["C", 0.3333, 0.0, 0.1298], ["C", 0.1667, 0.1667, 0.1298], ["C", 0.3333, 0.5, 0.1298], ["C", 0.5, 0.8333, 0.1298], ["C", 0.5, 0.3333, 0.1298], ["C", 0.6667, 0.6667, 0.1298], ["C", 0.8333, 0.0, 0.1298], ["C", 0.6667, 0.1667, 0.1298], ["C", 0.8333, 0.5, 0.1298], ["C", 0.0, 0.8333, 0.1298], ["C", 0.0, 0.3333, 0.1298], ["Si", 0.1667, 0.6667, 0.173], ["Si", 0.3333, 0.0, 0.173], ["Si", 0.1667, 0.1667, 0.173], ["Si", 0.3333, 0.5, 0.173], ["Si", 0.5, 0.8333, 0.173], ["Si", 0.5, 0.3333, 0.173], ["Si", 0.6667, 0.6667, 0.173], ["Si", 0.8333, 0.0, 0.173], ["Si", 0.6667, 0.1667, 0.173], ["Si", 0.8333, 0.5, 0.173], ["Si", 0.0, 0.8333, 0.173], ["Si", 0.0, 0.3333, 0.173], ["C", 1.0, 0.5, 0.1873], ["C", 0.1667, 0.8333, 0.1873], ["C", 0.0, 0.0, 0.1873], ["C", 0.1667, 0.3333, 0.1873], ["C", 0.3333, 0.6667, 0.1873], ["C", 0.3333, 0.1667, 0.1873], ["C", 0.5, 0.5, 0.1873], ["C", 0.6667, 0.8333, 0.1873], ["C", 0.5, 1.0, 0.1873], ["C", 0.6667, 0.3333, 0.1873], ["C", 0.8333, 0.6667, 0.1873], ["C", 0.8333, 0.1667, 0.1873], ["Si", 1.0, 0.5, 0.2307], ["Si", 0.1667, 0.8333, 0.2307], ["Si", 0.0, 0.0, 0.2307], ["Si", 0.1667, 0.3333, 0.2307], ["Si", 0.3333, 0.6667, 0.2307], ["Si", 0.3333, 0.1667, 0.2307], ["Si", 0.5, 0.5, 0.2307], ["Si", 0.6667, 0.8333, 0.2307], ["Si", 0.5, 1.0, 0.2307], ["Si", 0.6667, 0.3333, 0.2307], ["Si", 0.8333, 0.6667, 0.2307], ["Si", 0.8333, 0.1667, 0.2307], ["C", 0.1667, 0.6667, 0.2451], ["C", 0.3333, 0.0, 0.2451], ["C", 0.1667, 0.1667, 0.2451], ["C", 0.3333, 0.5, 0.2451], ["C", 0.5, 0.8333, 0.2451], ["C", 0.5, 0.3333, 0.2451], ["C", 0.6667, 0.6667, 0.2451], ["C", 0.8333, 0.0, 0.2451], ["C", 0.6667, 0.1667, 0.2451], ["C", 0.8333, 0.5, 0.2451], ["C", 0.0, 0.8333, 0.2451], ["C", 0.0, 0.3333, 0.2451], ["H", 0.1667, 0.6667, 0.2696], ["H", 0.3333, 0.0, 0.2696], ["H", 0.1667, 0.1667, 0.2696], ["H", 0.3333, 0.5, 0.2696], ["H", 0.5, 0.8333, 0.2696], ["H", 0.5, 0.3333, 0.2696], ["H", 0.6667, 0.6667, 0.2696], ["H", 0.8333, 0.0, 0.2696], ["H", 0.6667, 0.1667, 0.2696], ["H", 0.8333, 0.5, 0.2696], ["H", 0.0, 0.8333, 0.2696], ["H", 0.0, 0.3333, 0.2696], ["O", 0.1436, 0.5445, 0.7757], ["O", 0.2118, 0.0145, 0.8995], ["Sm", 0.199, 0.7359, 0.8058], ["O", 0.8439, 0.1728, 0.9617], ["O", 0.3387, 0.3351, 0.9108], ["Sm", 0.9098, 0.4131, 0.7615], ["O", 0.3412, 0.6859, 0.9629], ["O", 0.8559, 0.5568, 0.7874], ["O", 0.6144, 0.5073, 0.9025], ["Sm", 0.2888, 0.0812, 0.7615], ["Sm", 0.0186, 0.9355, 0.865], ["O", 0.7152, 0.0112, 0.8089], ["O", 0.1845, 0.0664, 0.7169], ["O", 0.3249, 0.1709, 0.664], ["O", 0.4275, 0.9278, 0.8942], ["O", 0.4755, 0.498, 0.665], ["Nb", 0.7944, 0.6055, 0.7035], ["O", 0.0225, 0.4938, 0.9621], ["Nb", 0.5044, 0.6801, 0.6927], ["O", 0.921, 0.7743, 0.7239], ["O", 0.6512, 0.6611, 0.7782], ["O", 0.9863, 0.0004, 0.6661], ["O", 0.1366, 0.8107, 0.9632], ["O", 0.9257, 0.9962, 0.9003], ["O", 0.7635, 0.4402, 0.7247], ["O", 0.1162, 0.1323, 0.7821], ["O", 0.8484, 0.9572, 0.7608], ["O", 0.5918, 0.4594, 0.8368], ["Nb", 0.2891, 0.7392, 0.8779], ["O", 0.1425, 0.6081, 0.8491], ["O", 0.4832, 0.0216, 0.6671], ["O", 0.4969, 0.4889, 0.9627], ["O", 0.5365, 0.115, 0.8399], ["O", 0.3362, 0.1682, 0.9596], ["Nb", 0.7035, 0.1815, 0.8174], ["O", 0.9072, 0.7192, 0.8891], ["O", 0.1076, 0.2671, 0.7209], ["O", 0.3558, 0.6796, 0.666], ["Sm", 0.7742, 0.503, 0.8677], ["Sm", 0.2773, 0.6872, 0.7371], ["O", 0.0039, 0.1352, 0.8429], ["Sm", 0.1133, 0.1604, 0.9266], ["Sm", 0.2143, 0.3714, 0.7781], ["O", 0.2864, 0.8884, 0.7254], ["Sm", 0.9585, 0.6142, 0.9325], ["O", 0.652, 0.3376, 0.9606], ["O", 0.509, 0.2019, 0.905], ["O", 0.1792, 0.8567, 0.664], ["O", 0.6626, 0.2524, 0.7825], ["Sm", 0.9612, 0.02, 0.714], ["O", 0.5311, 0.8167, 0.7229], ["Nb", 0.5056, 0.3687, 0.9318], ["O", 0.9064, 0.884, 0.819], ["O", 0.5246, 0.0267, 0.9615], ["O", 0.8278, 0.3371, 0.8424], ["O", 0.2594, 0.421, 0.8261], ["O", 0.8424, 0.1905, 0.6662], ["O", 0.3489, 0.5347, 0.719], ["O", 0.1394, 0.8719, 0.7819], ["O", 0.6555, 0.8168, 0.6651], ["O", 0.0622, 0.5138, 0.7194], ["Sm", 0.6068, 0.448, 0.7873], ["O", 0.9459, 0.2604, 0.7942], ["O", 0.4552, 0.1709, 0.7168], ["Nb", 0.379, 0.08, 0.8704], ["O", 0.8319, 0.4134, 0.9058], ["O", 0.8416, 0.6648, 0.6629], ["O", 0.6275, 0.6074, 0.7117], ["O", 0.1702, 0.3277, 0.9631], ["O", 0.3194, 0.1904, 0.8506], ["Sm", 0.4038, 0.4318, 0.8622], ["O", 0.1597, 0.3404, 0.6651], ["Sm", 0.0532, 0.3631, 0.8518], ["Sm", 0.7137, 0.2067, 0.9307], ["O", 0.1761, 0.6873, 0.912], ["O", 0.2615, 0.8876, 0.849], ["O", 0.6716, 0.3614, 0.6646], ["O", 0.6622, 0.8337, 0.9621], ["Sm", 0.8033, 0.8216, 0.9314], ["O", 0.9985, 0.4825, 0.6638], ["O", 0.3893, 0.3268, 0.7619], ["O", 0.0988, 0.3376, 0.8977], ["Sm", 0.6108, 0.8337, 0.7722], ["O", 0.827, 0.6674, 0.9619], ["O", 0.8533, 0.2411, 0.7223], ["Nb", 0.3037, 0.0025, 0.6926], ["Sm", 0.6604, 0.2116, 0.6976], ["Sm", 0.3313, 0.323, 0.7029], ["O", 0.3745, 0.6254, 0.8834], ["Sm", 0.3238, 0.9575, 0.938], ["O", 0.9895, 0.987, 0.9615], ["Sm", 0.2227, 0.508, 0.9328], ["Nb", 0.0155, 0.3538, 0.695], ["O", 0.3947, 0.8007, 0.7807], ["Sm", 0.9011, 0.7719, 0.7763], ["Nb", 0.9386, 0.0698, 0.8031]]}, "structure_after_r2scan": {"lattice_angstrom": [[9.228, 5.328, 0.0], [-9.228, 5.328, 0.0], [0.0, 0.0, 43.657]], "sites_fractional": [["Si", 0.9988, 0.4972, 0.6267], ["Si", 0.1652, 0.833, 0.6261], ["Si", 0.0002, 0.0006, 0.6286], ["Si", 0.1659, 0.3365, 0.6268], ["Si", 0.3385, 0.6714, 0.6285], ["Si", 0.3301, 0.1677, 0.6263], ["Si", 0.4985, 0.5022, 0.6284], ["Si", 0.67, 0.8361, 0.6264], ["Si", 0.4965, 0.0039, 0.6282], ["Si", 0.6695, 0.3394, 0.6295], ["Si", 0.8342, 0.6671, 0.6258], ["Si", 0.8353, 0.1678, 0.6272], ["C", 0.1683, 0.6666, 0.6143], ["C", 0.3311, 0.0013, 0.6125], ["C", 0.1651, 0.169, 0.6131], ["C", 0.3338, 0.5031, 0.6135], ["C", 0.502, 0.8382, 0.6138], ["C", 0.5006, 0.3356, 0.6146], ["C", 0.6658, 0.6667, 0.613], ["C", 0.8349, 0.0017, 0.6132], ["C", 0.6673, 0.1702, 0.6147], ["C", 0.834, 0.5005, 0.6128], ["C", 0.0, 0.8346, 0.6128], ["C", 0.9998, 0.333, 0.6121], ["Si", 0.1672, 0.6663, 0.5703], ["Si", 0.333, 0.0003, 0.5697], ["Si", 0.1659, 0.1668, 0.57], ["Si", 0.3335, 0.5006, 0.5702], ["Si", 0.5002, 0.8343, 0.5703], ["Si", 0.5005, 0.334, 0.5705], ["Si", 0.6661, 0.6662, 0.5699], ["Si", 0.8338, 0.0004, 0.57], ["Si", 0.6667, 0.1674, 0.5707], ["Si", 0.8332, 0.4994, 0.5699], ["Si", 0.0, 0.8339, 0.5698], ["Si", 0.9999, 0.3329, 0.5696], ["C", 0.1667, 0.5, 0.5557], ["C", 0.3333, 0.8333, 0.5557], ["C", 0.1667, 1.0, 0.5557], ["C", 0.3333, 0.3333, 0.5557], ["C", 0.5, 0.6667, 0.5557], ["C", 0.5, 0.1667, 0.5557], ["C", 0.6667, 0.5, 0.5557], ["C", 0.8333, 0.8333, 0.5557], ["C", 0.6667, 1.0, 0.5557], ["C", 0.8333, 0.3333, 0.5557], ["C", 0.0, 0.6667, 0.5557], ["C", 0.0, 0.1667, 0.5557], ["Si", 0.1667, 0.5, 0.5124], ["Si", 0.3333, 0.8333, 0.5124], ["Si", 0.1667, 1.0, 0.5124], ["Si", 0.3333, 0.3333, 0.5124], ["Si", 0.5, 0.6667, 0.5124], ["Si", 0.5, 0.1667, 0.5124], ["Si", 0.6667, 0.5, 0.5124], ["Si", 0.8333, 0.8333, 0.5124], ["Si", 0.6667, 1.0, 0.5124], ["Si", 0.8333, 0.3333, 0.5124], ["Si", 0.0, 0.6667, 0.5124], ["Si", 0.0, 0.1667, 0.5124], ["C", 0.1667, 0.6667, 0.4979], ["C", 0.3333, 0.0, 0.4979], ["C", 0.1667, 0.1667, 0.4979], ["C", 0.3333, 0.5, 0.4979], ["C", 0.5, 0.8333, 0.4979], ["C", 0.5, 0.3333, 0.4979], ["C", 0.6667, 0.6667, 0.4979], ["C", 0.8333, 0.0, 0.4979], ["C", 0.6667, 0.1667, 0.4979], ["C", 0.8333, 0.5, 0.4979], ["C", 0.0, 0.8333, 0.4979], ["C", 0.0, 0.3333, 0.4979], ["Si", 0.1667, 0.6667, 0.4547], ["Si", 0.3333, 0.0, 0.4547], ["Si", 0.1667, 0.1667, 0.4547], ["Si", 0.3333, 0.5, 0.4547], ["Si", 0.5, 0.8333, 0.4547], ["Si", 0.5, 0.3333, 0.4547], ["Si", 0.6667, 0.6667, 0.4547], ["Si", 0.8333, 0.0, 0.4547], ["Si", 0.6667, 0.1667, 0.4547], ["Si", 0.8333, 0.5, 0.4547], ["Si", 0.0, 0.8333, 0.4547], ["Si", 0.0, 0.3333, 0.4547], ["C", 1.0, 0.5, 0.4404], ["C", 0.1667, 0.8333, 0.4404], ["C", 0.0, 0.0, 0.4404], ["C", 0.1667, 0.3333, 0.4404], ["C", 0.3333, 0.6667, 0.4404], ["C", 0.3333, 0.1667, 0.4404], ["C", 0.5, 0.5, 0.4404], ["C", 0.6667, 0.8333, 0.4404], ["C", 0.5, 1.0, 0.4404], ["C", 0.6667, 0.3333, 0.4404], ["C", 0.8333, 0.6667, 0.4404], ["C", 0.8333, 0.1667, 0.4404], ["Si", 1.0, 0.5, 0.397], ["Si", 0.1667, 0.8333, 0.397], ["Si", 0.0, 0.0, 0.397], ["Si", 0.1667, 0.3333, 0.397], ["Si", 0.3333, 0.6667, 0.397], ["Si", 0.3333, 0.1667, 0.397], ["Si", 0.5, 0.5, 0.397], ["Si", 0.6667, 0.8333, 0.397], ["Si", 0.5, 1.0, 0.397], ["Si", 0.6667, 0.3333, 0.397], ["Si", 0.8333, 0.6667, 0.397], ["Si", 0.8333, 0.1667, 0.397], ["C", 0.1667, 0.6667, 0.3826], ["C", 0.3333, 0.0, 0.3826], ["C", 0.1667, 0.1667, 0.3826], ["C", 0.3333, 0.5, 0.3826], ["C", 0.5, 0.8333, 0.3826], ["C", 0.5, 0.3333, 0.3826], ["C", 0.6667, 0.6667, 0.3826], ["C", 0.8333, 0.0, 0.3826], ["C", 0.6667, 0.1667, 0.3826], ["C", 0.8333, 0.5, 0.3826], ["C", 0.0, 0.8333, 0.3826], ["C", 0.0, 0.3333, 0.3826], ["H", 0.1667, 0.6667, 0.3581], ["H", 0.3333, 0.0, 0.3581], ["H", 0.1667, 0.1667, 0.3581], ["H", 0.3333, 0.5, 0.3581], ["H", 0.5, 0.8333, 0.3581], ["H", 0.5, 0.3333, 0.3581], ["H", 0.6667, 0.6667, 0.3581], ["H", 0.8333, 0.0, 0.3581], ["H", 0.6667, 0.1667, 0.3581], ["H", 0.8333, 0.5, 0.3581], ["H", 0.0, 0.8333, 0.3581], ["H", 0.0, 0.3333, 0.3581], ["Si", 0.008, 0.4948, 0.0002], ["Si", 0.1522, 0.8206, 0.0014], ["Si", 0.994, 0.9925, 0.0003], ["Si", 0.1663, 0.3276, 0.0014], ["Si", 0.3359, 0.6763, 0.0005], ["Si", 0.3326, 0.1624, 0.9984], ["Si", 0.499, 0.4985, 0.0007], ["Si", 0.664, 0.8328, 0.9998], ["Si", 0.5093, 0.0039, 0.0004], ["Si", 0.6687, 0.3327, 0.9994], ["Si", 0.8304, 0.6636, 0.0008], ["Si", 0.8378, 0.1655, 0.0], ["C", 0.1658, 0.6638, 0.0158], ["C", 0.3313, 0.9941, 0.0122], ["C", 0.1662, 0.1603, 0.014], ["C", 0.3334, 0.5018, 0.0135], ["C", 0.5027, 0.8364, 0.0153], ["C", 0.4998, 0.3304, 0.0135], ["C", 0.6644, 0.6645, 0.0144], ["C", 0.8317, 0.9975, 0.0147], ["C", 0.6714, 0.17, 0.0145], ["C", 0.8366, 0.4978, 0.0131], ["C", 0.994, 0.8292, 0.0159], ["C", 0.002, 0.3293, 0.0155], ["Si", 0.1664, 0.6659, 0.0581], ["Si", 0.3327, 0.9986, 0.0568], ["Si", 0.1663, 0.1649, 0.0574], ["Si", 0.3333, 0.5009, 0.0573], ["Si", 0.5006, 0.8341, 0.0579], ["Si", 0.4998, 0.3325, 0.0573], ["Si", 0.6662, 0.6666, 0.0576], ["Si", 0.8329, 0.9996, 0.0576], ["Si", 0.6678, 0.1675, 0.0576], ["Si", 0.834, 0.4993, 0.0572], ["Si", 0.9986, 0.8326, 0.0582], ["Si", 0.0002, 0.3325, 0.058], ["C", 0.1667, 0.5, 0.072], ["C", 0.3333, 0.8333, 0.072], ["C", 0.1667, 1.0, 0.072], ["C", 0.3333, 0.3333, 0.072], ["C", 0.5, 0.6667, 0.072], ["C", 0.5, 0.1667, 0.072], ["C", 0.6667, 0.5, 0.072], ["C", 0.8333, 0.8333, 0.072], ["C", 0.6667, 1.0, 0.072], ["C", 0.8333, 0.3333, 0.072], ["C", 0.0, 0.6667, 0.072], ["C", 0.0, 0.1667, 0.072], ["Si", 0.1667, 0.5, 0.1153], ["Si", 0.3333, 0.8333, 0.1153], ["Si", 0.1667, 1.0, 0.1153], ["Si", 0.3333, 0.3333, 0.1153], ["Si", 0.5, 0.6667, 0.1153], ["Si", 0.5, 0.1667, 0.1153], ["Si", 0.6667, 0.5, 0.1153], ["Si", 0.8333, 0.8333, 0.1153], ["Si", 0.6667, 1.0, 0.1153], ["Si", 0.8333, 0.3333, 0.1153], ["Si", 0.0, 0.6667, 0.1153], ["Si", 0.0, 0.1667, 0.1153], ["C", 0.1667, 0.6667, 0.1298], ["C", 0.3333, 0.0, 0.1298], ["C", 0.1667, 0.1667, 0.1298], ["C", 0.3333, 0.5, 0.1298], ["C", 0.5, 0.8333, 0.1298], ["C", 0.5, 0.3333, 0.1298], ["C", 0.6667, 0.6667, 0.1298], ["C", 0.8333, 0.0, 0.1298], ["C", 0.6667, 0.1667, 0.1298], ["C", 0.8333, 0.5, 0.1298], ["C", 0.0, 0.8333, 0.1298], ["C", 0.0, 0.3333, 0.1298], ["Si", 0.1667, 0.6667, 0.173], ["Si", 0.3333, 0.0, 0.173], ["Si", 0.1667, 0.1667, 0.173], ["Si", 0.3333, 0.5, 0.173], ["Si", 0.5, 0.8333, 0.173], ["Si", 0.5, 0.3333, 0.173], ["Si", 0.6667, 0.6667, 0.173], ["Si", 0.8333, 0.0, 0.173], ["Si", 0.6667, 0.1667, 0.173], ["Si", 0.8333, 0.5, 0.173], ["Si", 0.0, 0.8333, 0.173], ["Si", 0.0, 0.3333, 0.173], ["C", 1.0, 0.5, 0.1873], ["C", 0.1667, 0.8333, 0.1873], ["C", 0.0, 0.0, 0.1873], ["C", 0.1667, 0.3333, 0.1873], ["C", 0.3333, 0.6667, 0.1873], ["C", 0.3333, 0.1667, 0.1873], ["C", 0.5, 0.5, 0.1873], ["C", 0.6667, 0.8333, 0.1873], ["C", 0.5, 1.0, 0.1873], ["C", 0.6667, 0.3333, 0.1873], ["C", 0.8333, 0.6667, 0.1873], ["C", 0.8333, 0.1667, 0.1873], ["Si", 1.0, 0.5, 0.2307], ["Si", 0.1667, 0.8333, 0.2307], ["Si", 0.0, 0.0, 0.2307], ["Si", 0.1667, 0.3333, 0.2307], ["Si", 0.3333, 0.6667, 0.2307], ["Si", 0.3333, 0.1667, 0.2307], ["Si", 0.5, 0.5, 0.2307], ["Si", 0.6667, 0.8333, 0.2307], ["Si", 0.5, 1.0, 0.2307], ["Si", 0.6667, 0.3333, 0.2307], ["Si", 0.8333, 0.6667, 0.2307], ["Si", 0.8333, 0.1667, 0.2307], ["C", 0.1667, 0.6667, 0.2451], ["C", 0.3333, 0.0, 0.2451], ["C", 0.1667, 0.1667, 0.2451], ["C", 0.3333, 0.5, 0.2451], ["C", 0.5, 0.8333, 0.2451], ["C", 0.5, 0.3333, 0.2451], ["C", 0.6667, 0.6667, 0.2451], ["C", 0.8333, 0.0, 0.2451], ["C", 0.6667, 0.1667, 0.2451], ["C", 0.8333, 0.5, 0.2451], ["C", 0.0, 0.8333, 0.2451], ["C", 0.0, 0.3333, 0.2451], ["H", 0.1667, 0.6667, 0.2696], ["H", 0.3333, 0.0, 0.2696], ["H", 0.1667, 0.1667, 0.2696], ["H", 0.3333, 0.5, 0.2696], ["H", 0.5, 0.8333, 0.2696], ["H", 0.5, 0.3333, 0.2696], ["H", 0.6667, 0.6667, 0.2696], ["H", 0.8333, 0.0, 0.2696], ["H", 0.6667, 0.1667, 0.2696], ["H", 0.8333, 0.5, 0.2696], ["H", 0.0, 0.8333, 0.2696], ["H", 0.0, 0.3333, 0.2696], ["O", 0.1203, 0.5221, 0.7745], ["O", 0.2136, 0.9965, 0.9019], ["Sm", 0.182, 0.7062, 0.8069], ["O", 0.846, 0.1712, 0.963], ["O", 0.352, 0.3401, 0.9116], ["Sm", 0.8848, 0.3797, 0.7613], ["O", 0.3392, 0.7032, 0.9637], ["O", 0.8472, 0.5289, 0.7941], ["O", 0.6432, 0.4965, 0.9061], ["Sm", 0.288, 0.0653, 0.7612], ["Sm", 0.0235, 0.9225, 0.8635], ["O", 0.6978, 0.9668, 0.8078], ["O", 0.129, 0.012, 0.7203], ["O", 0.3147, 0.1637, 0.6641], ["O", 0.4201, 0.9074, 0.8932], ["O", 0.4914, 0.5089, 0.6664], ["Nb", 0.7701, 0.5544, 0.7003], ["O", 0.0288, 0.4875, 0.9632], ["Nb", 0.5226, 0.7, 0.6926], ["O", 0.933, 0.6692, 0.7219], ["O", 0.647, 0.6325, 0.7794], ["O", 0.0023, 0.9986, 0.6655], ["O", 0.1179, 0.7952, 0.9647], ["O", 0.9243, 0.9863, 0.9002], ["O", 0.7066, 0.3943, 0.7289], ["O", 0.116, 0.1078, 0.7847], ["O", 0.8454, 0.9277, 0.7584], ["O", 0.579, 0.4306, 0.8373], ["Nb", 0.2657, 0.7195, 0.8778], ["O", 0.0997, 0.5802, 0.853], ["O", 0.48, 0.0136, 0.665], ["O", 0.4973, 0.4874, 0.9622], ["O", 0.5054, 0.0678, 0.8384], ["O", 0.3394, 0.1627, 0.96], ["Nb", 0.6672, 0.1256, 0.8147], ["O", 0.9087, 0.7052, 0.8875], ["O", 0.101, 0.2584, 0.7194], ["O", 0.3655, 0.683, 0.6663], ["Sm", 0.7935, 0.4959, 0.86], ["Sm", 0.243, 0.6865, 0.7346], ["O", 0.9752, 0.1029, 0.8412], ["Sm", 0.1214, 0.144, 0.9281], ["Sm", 0.1919, 0.3523, 0.7779], ["O", 0.3252, 0.9188, 0.7208], ["Sm", 0.933, 0.5785, 0.9316], ["O", 0.6661, 0.3353, 0.9599], ["O", 0.506, 0.1909, 0.9046], ["O", 0.1667, 0.8388, 0.6639], ["O", 0.6229, 0.1938, 0.7793], ["Sm", 0.904, 0.0168, 0.7092], ["O", 0.5857, 0.8619, 0.7182], ["Nb", 0.5146, 0.3617, 0.9328], ["O", 0.9141, 0.8568, 0.8158], ["O", 0.531, 0.0254, 0.963], ["O", 0.7952, 0.2832, 0.8375], ["O", 0.2328, 0.4032, 0.8273], ["O", 0.846, 0.1722, 0.6653], ["O", 0.3747, 0.5706, 0.7227], ["O", 0.1398, 0.8301, 0.7737], ["O", 0.6725, 0.8296, 0.6641], ["O", 0.0394, 0.4819, 0.7196], ["Sm", 0.5921, 0.4136, 0.7865], ["O", 0.9291, 0.2192, 0.7888], ["O", 0.4146, 0.1736, 0.7151], ["Nb", 0.3732, 0.0636, 0.8726], ["O", 0.8434, 0.3826, 0.8986], ["O", 0.8328, 0.6592, 0.6629], ["O", 0.6588, 0.6385, 0.7128], ["O", 0.1702, 0.3176, 0.9643], ["O", 0.2985, 0.1629, 0.8526], ["Sm", 0.3899, 0.4154, 0.8614], ["O", 0.1619, 0.3441, 0.6649], ["Sm", 0.0222, 0.3306, 0.8561], ["Sm", 0.7128, 0.1781, 0.9278], ["O", 0.1706, 0.6731, 0.9141], ["O", 0.2356, 0.8642, 0.8509], ["O", 0.6776, 0.3545, 0.6676], ["O", 0.6566, 0.8307, 0.9628], ["Sm", 0.7921, 0.8041, 0.9307], ["O", 0.9908, 0.4746, 0.6637], ["O", 0.3744, 0.3189, 0.7606], ["O", 0.1031, 0.3219, 0.9003], ["Sm", 0.5938, 0.7961, 0.7684], ["O", 0.8202, 0.6571, 0.9632], ["O", 0.8379, 0.207, 0.7202], ["Nb", 0.2515, 0.994, 0.692], ["Sm", 0.6156, 0.1642, 0.7018], ["Sm", 0.3357, 0.3368, 0.7037], ["O", 0.3643, 0.6166, 0.8813], ["Sm", 0.3192, 0.9175, 0.9403], ["O", 0.9805, 0.975, 0.9629], ["Sm", 0.2447, 0.5049, 0.9339], ["Nb", 0.0025, 0.3371, 0.6923], ["O", 0.3796, 0.7732, 0.7787], ["Sm", 0.8956, 0.7404, 0.7704], ["Nb", 0.9293, 0.0372, 0.8009]]}, "definitions": "The barrier for holes is the channel's valence edge less the insulator's, and that for electrons is the insulator's conduction edge less the channel's. By our own rule, the glass's valence edge passes over one filled level for every 20 anions, which in oxides usually puts it 0.2 to 0.7 eV under the highest, and with nitrogen can put it further. Its conduction edge passes over up to as many empty levels that are spread over fewer than ten atoms.", "run_times": ["r²SCAN and HSE06 on the channel's crystal in our DFT code (8 atoms): 8 s on 16 vCPUs (Intel Xeon).", "melt, quench and vibrations of the glass with PET-MAD, 6 runs (95 atoms): 2,011 to 2,158 s each on 4 vCPUs (AMD EPYC).", "r²SCAN relaxation of the glass in our DFT code, 6 runs (95 atoms): 299 to 763 s each on 16 vCPUs (Intel Xeon).", "levels of the glass in our DFT code, once with HSE06 and twice with dielectric-dependent PBE0, 6 runs (95 atoms): 316 to 429 s each on 16 vCPUs (Intel Xeon).", "melt and quench of the insulator on the channel with PET-MAD, 10 runs (264 atoms): 1,079 to 1,753 s each on 16 vCPUs (AMD EPYC, Intel Xeon).", "r²SCAN relaxation of the stack in our DFT code, 10 runs (360 atoms): 222 to 527 s each on 16 vCPUs (Intel Xeon)."]}